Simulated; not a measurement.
{"formula": "FeSc2S4", "space_group": "Fd-3m", "property": "phonon spectrum", "method": {"name": "harmonic phonons by finite displacements in r²SCAN", "program": "The DFT code for the forces and phonopy 4.13 for the interpolation, with our own scripts for the force constants and sums"}, "notes": ["The force constants are from frozen waves at 5 distinct wavevectors, on a superlattice that is at least 14 Å across.", "Its magnetic state has less symmetry than its space group, as has any distortion that comes with it, which can split modes, and where it makes two kinds of one named point, the softer is listed.", "The zone's boundary is listed only where a wave doubles the cell.", "The dispersion's lines are in the reciprocal axes of the conventional cell, and run from Γ up to the wave that doubles the primitive cell. A point with * is interpolated, which is least sure for the lowest branches, and can make a real mode imaginary. The moments make some equivalent directions unlike. Each line is only one of those, and its indices don't say which. Without the LO–TO splitting, its longitudinal modes may be too low at ζ = 0, and any interpolated point is less sure.", "A negative frequency is an imaginary one.", "The remaining notes are on the crystal's structure and ground state.", "r²SCAN can choose the wrong magnetic order, or give one to a crystal that really has none."], "caution": "Some of these results are doubtful; see the notes after them.", "structure": {"origin_choice": 2, "cell": {"a": 10.501}, "sites": [["Fe", "8a", 0.125, 0.125, 0.125], ["Sc", "16d", 0.5, 0.5, 0.5], ["S", "32e", 0.2544, 0.2544, 0.2544]], "relaxed_in": "r²SCAN", "starting_structure": "a measured one from the Crystallography Open Database"}, "values": {"has_imaginary_modes": null, "most_imaginary_frequency_cm-1": null, "most_imaginary_at": null, "highest_frequency_cm-1": null, "optical_frequencies_at_gamma_cm-1": null, "frequencies_at_zone_boundary_cm-1": null, "dispersion_cm-1": null, "density_of_states": null, "mean_frequency_cm-1": null, "zero_point_energy_meV_per_atom": null, "vibrational_entropy_J_per_K_mol_atoms": null, "isochoric_heat_capacity_J_per_K_mol_atoms": null}, "ground_state": {"method": "r²SCAN", "program": "dft", "energy_above_hull_meV_per_atom": 29, "magnetic_order": "antiferromagnetic"}, "notes_on_the_results": {"notes": ["Harmonic force constants are symmetric, but those from this crystal's frozen waves depart from that by up to 2 eV/Å², where under 0.01 is usual. So the waves' forces are unsound, perhaps because the electrons didn't keep one state as the atoms moved, and they don't show whether the crystal would distort. None of the spectrum's numbers counts as a value.", "With so small a gap the electrons are smeared by 0.15 eV, as a metal's are, which can put some of them across it.", "The band gap in r²SCAN is too small for Born charges, so the LO–TO splitting is left out near Γ, and the top of each band of modes may be too low. So may the highest frequency, and any gap between the bands may be too wide or not be real.", "There are imaginary modes at 5 of the 5 wavevectors that were calculated. The lowest calculated mode is 300i cm⁻¹ at X. It has 92% of its kinetic energy on S, and moves the atoms mostly across the wavevector. S moves furthest.", "The sums over the modes don't count as values, since they need every mode to be real. With every imaginary mode, which is 7.0% of all, taken as a real one of the same size, the sums over the zone give a mean frequency of 220 cm⁻¹, a zero-point energy of 40.9 meV per atom, and at 298 K an entropy of 27.9 and a heat capacity of 22.4 J/(K·mol of atoms).", "In a magnet with a gap, an imaginary mode of over half the spectrum's highest frequency may mean that the electrons' calculated state is itself unstable, or nearly so, to another order of charges or orbitals. Its size may then be far off, and it needn't show that the real crystal distorts.", "The forces are those of its calculated antiferromagnetic order at 0 K.", "The remaining notes are on the crystal's structure and ground state.", "In its magnetic order, a distortion strains the crystal by up to 0.5% and shifts atoms by up to 0.02 Å, which is averaged out in the structure that is given.", "Calculated moments can open a gap as narrow as this crystal's in one that is really a metal, as r²SCAN's do in TaSe₂, though a real gap may also be wider."], "on_the_method": {"known_error": "This calculation's forces are unsound, so the errors that the method had in our tests don't apply to it."}}, "run_times": {"this_property": ["r²SCAN single point, 65 runs (spin-polarised): from 40 s (28 atoms, 64 k-points) to 6.3 min (56 atoms, 32 k-points) on 16 vCPUs (AMD EPYC), summing to 4.2 h.", "phonopy, phonon spectrum and thermal properties from given force constants (14 atoms): 3 s on 4 vCPUs (AMD EPYC).", "phonopy, phonon density of states from given force constants (14 atoms): 2 s on 4 vCPUs (AMD EPYC).", "phonopy, phonon dispersion from given force constants (14 atoms): 2 s on 4 vCPUs (AMD EPYC).", "Together these used 67 vCPU-hours."]}}